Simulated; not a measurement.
{"formula": "YBi2ScO6", "space_group": "R3", "property": "electronic permittivity and Born charges", "method": {"name": "HSE06 perturbation theory, with the ions held, on the structure from r²SCAN", "program": "dft", "known_error": "In our tests of HSE06 on 19 crystals without moments, the electronic permittivity was typically 2% from the measured one, and at worst 35% too low."}, "notes": ["The indices and the reflectance, at normal incidence, hold well below the gap and above the vibrations, and the polarisability is by Clausius and Mossotti's relation. A single permittivity is a mean over directions, and the single index and the reflectance follow from the mean electronic permittivity. The principal indices are listed lowest first, and the birefringence is their spread.", "Tensors have x along a and y in the plane of a and b, and a Born tensor is that of the atom at its site's listed position, with a row for each direction of the field. An element's sites are numbered in the structure's order.", "The structure's stability wasn't tested in HSE06.", "The values leave out spin–orbit coupling.", "The remaining notes are on the crystal's structure and ground state.", "With spin–orbit coupling a gap in r²SCAN is usually too narrow, so it needn't be nearer the real one than the gap without."], "values": {"electronic_permittivity": 4.86, "refractive_index": 2.2, "principal_refractive_indices": [2.176, 2.219, 2.219], "birefringence": 0.043, "reflectance_below_the_gap": 0.141, "electronic_polarisability_Å3_per_formula_unit": 19.9, "electronic_permittivity_tensor": [[4.92, 0, 0], [0, 4.92, 0], [0, 0, 4.73]], "born_charges_e": [{"site": "Y", "mean": 3.81, "tensor": [[3.94, 0.08, 0], [-0.08, 3.94, 0], [0, 0, 3.55]]}, {"site": "Bi1", "mean": 4.4, "tensor": [[4.52, -0.45, 0], [0.45, 4.52, 0], [0, 0, 4.17]]}, {"site": "Bi2", "mean": 4.33, "tensor": [[4.34, 0.44, 0], [-0.44, 4.34, 0], [0, 0, 4.31]]}, {"site": "Sc", "mean": 3.75, "tensor": [[3.9, -0.02, 0], [0.02, 3.9, 0], [0, 0, 3.46]]}, {"site": "O1", "mean": -2.73, "tensor": [[-2.86, -0.39, 0.39], [-0.65, -2.75, -0.68], [0.47, -0.63, -2.58]]}, {"site": "O2", "mean": -2.7, "tensor": [[-2.63, 0.29, -0.32], [0.59, -2.9, -0.79], [-0.46, -0.68, -2.58]]}]}, "structure": {"cell": {"a": 5.905, "c": 14.752}, "sites": [["Y", "3a", 0, 0, 0], ["Bi", "3a", 0, 0, 0.2152], ["Bi", "3a", 0, 0, 0.7145], ["Sc", "3a", 0, 0, 0.5038], ["O", "9b", 0.0225, 0.4264, 0.7781], ["O", "9b", 0.0486, 0.7603, 0.6078]], "relaxed_in": "r²SCAN", "starting_structure": "a calculated one from the Alexandria database"}, "ground_state": {"method": "r²SCAN", "program": "dft", "energy_above_hull_meV_per_atom": 65, "magnetic_order": "none"}, "notes_on_the_results": {"notes": ["The remaining notes are on the crystal's structure and ground state.", "Without spin–orbit coupling, a wide gap in r²SCAN of an oxide of Bi is typically within about 10% of the measured edge of absorption."]}, "run_times": {"this_property": ["HSE06 single point (10 atoms, 16 k-points): 14 s on 16 vCPUs (Intel Xeon).", "HSE06 DFPT permittivity and Born charges with their ground state (10 atoms, 16 k-points, 32-point k-mesh for the field's response in a reduced basis, 384-point k-mesh for the sum of the electric susceptibility, 2×2×2 k-mesh for the exact exchange in that response): 9.3 min on 16 vCPUs (AMD EPYC).", "Together these used 2.6 vCPU-hours."]}}